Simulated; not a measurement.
{"series": "Se in place of Sb at the dislocations of AlSb", "what_changes": "the dislocation", "about": "These values are gathered from the members' own records, and the series may have further members that aren't given here. A pair of members is compared in the methods that have both. The methods disagree on it if two put it in opposite orders, each by more than any stated margin, and it's otherwise too close to tell if one is within that margin. Signs are counted likewise. A percentage is null where the mean size is within the margin. Agreement between methods doesn't show that they're right.", "quantities": [{"quantity": "the binding energy at the best place found, with the Fermi level at mid-gap unless a note says otherwise, in eV (positive for attraction)", "methods_and_checks": ["Plane-wave PAW DFT, on periodic arrays of dislocations 1 to 4 nm apart. r²SCAN relaxed the structures, and the other methods are single points. This kind of calculation missed its small check against measurements. In Si, r²SCAN binds neutral O 44% and neutral B 90% more strongly than measured, and neutral Au 53% more weakly, though measurements average over sites. A weaker check of sites, mostly against images of nitride alloys, passed with 9 of 10: in eight cases in GaN, AlN and diamond (four from one experiment) r²SCAN puts the solute on the observed side of the core, as its size alone would, and in GaN it picks the dislocation that gathers more Al, but not the one that gathers more Mg. Binding energies in other hosts, and the charge levels, are unchecked."], "members": [{"member": "30° Shockley partial (Al core)", "note": "Its charge is +1 at the core and +1 in the perfect crystal. Its record lists doubts.", "r²SCAN": 0.49, "HSE06": 0.5, "dielectric-dependent r²SCAN hybrid": 0.51}, {"member": "30° Shockley partial (Sb core)", "note": "Its charge is −1 at the core and +1 in the perfect crystal. Its record lists doubts.", "r²SCAN": 1.36, "HSE06": 1.19, "dielectric-dependent r²SCAN hybrid": 1.36}, {"member": "90° Shockley partial (Al core; double period)", "note": "Its charge is +1 at the core and +1 in the perfect crystal. Its record lists doubts."}, {"member": "90° Shockley partial (Sb core; double period)", "note": "Its charge is −1 at the core and +1 in the perfect crystal. Its Fermi level is 40% of the way up the gap. Its record lists doubts.", "r²SCAN": 1.15, "HSE06": 0.95, "dielectric-dependent r²SCAN hybrid": 1.07}]}]}